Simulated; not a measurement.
{"formula": "C10H20CuN2O6", "space_group": "P2_1/c", "property": "effective masses", "method": {"name": "r²SCAN+rVV10 without spin–orbit coupling or phonons, as the bare bands' conductivity masses, averaged over each edge's carriers at 300 K", "program": "The DFT code and BoltzTraP2 26.3.1"}, "notes": ["A carrier's mass is the harmonic mean over directions.", "The distance to the next band is the least at one k-point, among the states within 0.1 eV of the edge.", "A density-of-states mass is that of one band with both spins which would hold as many carriers.", "The moments are held in their order, which a real crystal may have lost at 300 K. Another order, even of nearly the same energy, can halve or double a heavy mass.", "Values are capped at 50 mₑ. A heavier mass is only rough, and the interpolation's noise can make it far too light.", "Coordinates of k are in the reciprocal axes of the conventional cell.", "The remaining notes are on the crystal's structure and ground state.", "r²SCAN binds monovalent Cu in oxides too weakly against divalent Cu and the metal, by about 0.1 eV for each Cu atom in our test against measurement. So it makes Cu₂O unstable against CuO and Cu, though the real one is stable.", "Without a U, the gap in r²SCAN+rVV10 of a compound with moments on an open d shell can be several times too narrow.", "r²SCAN+rVV10 can choose the wrong magnetic order, or give one to a crystal that really has none."], "caution": "Some of these results are doubtful; see the notes after them.", "structure": {"cell": {"a": 12.295, "b": 6.042, "c": 10.117, "beta": 113.13}, "sites": [["N", "4e", 0.0766, 0.2238, 0.596], ["H", "4e", 0.016, 0.1284, 0.615], ["H", "4e", 0.1116, 0.1363, 0.5356], ["H", "4e", 0.1849, 0.1539, 0.8142], ["H", "4e", 0.19, 0.7046, 0.4692], ["H", "4e", 0.2776, 0.6911, 0.7096], ["H", "4e", 0.3063, 0.1994, 0.6617], ["H", "4e", 0.3575, 0.1622, 0.3289], ["H", "4e", 0.4106, 0.7408, 0.5801], ["H", "4e", 0.427, 0.0501, 0.0742], ["H", "4e", 0.4828, 0.5909, 0.7416], ["Cu", "2a", 0, 0, 0], ["C", "4e", 0.1302, 0.0099, 0.2913], ["C", "4e", 0.1703, 0.214, 0.2353], ["C", "4e", 0.2876, 0.1641, 0.2209], ["C", "4e", 0.292, 0.5532, 0.6469], ["C", "4e", 0.4106, 0.5855, 0.6355], ["O", "4e", 0.0527, 0.6136, 0.7007], ["O", "4e", 0.1777, 0.5309, 0.9233], ["O", "4e", 0.1989, 0.5518, 0.5075]], "relaxed_in": "r²SCAN+rVV10", "starting_structure": "a measured one from the Crystallography Open Database"}, "values": {"electron_mass_mₑ": 47, "electron_masses_by_direction_mₑ": {"along b": 16, "along c": "over 50", "normal to the bc plane": "over 50"}, "electron_density_of_states_mass_mₑ": 13, "effective_density_of_conduction_states_at_300_K_per_cm3": 1.1e+21, "conduction_bottom_at": "zone-boundary point k = (0, 0.5, 0)", "distance_to_the_next_conduction_band_of_its_spin_eV": 0.0, "distance_to_the_conduction_bottom_of_the_other_spin_eV": 2.35, "hole_mass_mₑ": "over 50", "hole_masses_by_direction_mₑ": {"at 7° from c": "over 50", "along b": "over 50", "at 7° from the normal to the bc plane": "over 50"}, "hole_density_of_states_mass_mₑ": 12, "effective_density_of_valence_states_at_300_K_per_cm3": 1e+21, "valence_top_at": "zone-boundary point k = (0.5, 0, 0)", "distance_to_the_next_valence_band_of_its_spin_eV": 0.0, "distance_to_the_valence_top_of_the_other_spin_eV": 0.14}, "ground_state": {"method": "r²SCAN+rVV10", "program": "dft", "energy_above_hull_meV_per_atom": 124, "magnetic_order": "ferromagnetic", "kind_of_order_is_decided_in_this_method": false}, "notes_on_the_results": {"notes": ["Electrons, whose edge lies at the zone-boundary point k = (0, 0.5, 0): 16.4 mₑ along b, 400 along c and 40000 normal to the bc plane, with a harmonic mean of 47.1. Their density-of-states mass, that of one band with both spins which would hold as many carriers as all their valleys do, is 12.8 mₑ. Two bands of one spin meet at the edge, to within 5 meV. The other spin's edge lies about 2.35 eV higher.", "Holes, whose edge lies at the zone-boundary point k = (0.5, 0, 0): 50 mₑ at 7° from c, 97 along b and 210 at 7° from the normal to the bc plane, with a harmonic mean of 85. Their density-of-states mass, that of one band with both spins which would hold as many carriers as all their valleys do, is 11.9 mₑ. At the edge's own wavevector, the next band of its spin lies 0.06 eV lower. Among the states within 0.1 eV of the edge, that vertical distance falls to zero. The other spin's edge lies about 0.14 eV lower.", "HSE06 puts the valence top at Γ, so the holes' masses may differ from these.", "The gap of these bands, 1.79 eV, is well under HSE06's, 4.27, but HSE06 can overstate the gaps of such compounds, so either may be the nearer.", "The remaining notes are on the crystal's structure and ground state.", "Its volume ends 5% smaller than in the measured structure from which it began. The calculation leaves out thermal and zero-point expansion.", "The magnetic order is undecided, since the lowest states are too close to rank with confidence."], "on_the_method": {"known_error": "We have no test on magnets or on crystals of molecules or on bands as narrow as its electrons' and holes', whose masses depend strongly on the functional, and whose real carriers often hop as small polarons."}}, "run_times": {"this_property": ["r²SCAN+rVV10 single point with band energies, 5 runs (78 atoms, 72 k-points, spin-polarised): from 72 s (bands at 1 k-point) to 4.7 min (bands at 320 k-points) on 16 vCPUs (Intel Xeon), summing to 15 min.", "BoltzTraP2, band interpolation and Boltzmann transport (78 atoms, 6 bands, 33 irreducible k-points): 3 s on 4 vCPUs (AMD EPYC).", "Together these used 3.9 vCPU-hours."]}}